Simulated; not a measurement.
{"property": "formation energy and charge levels of a defect in a 2D semiconductor or insulator", "host": "monolayer GaSe (GaSe type)", "formula": "GaSe", "defect": "As on a site of Ga", "symbol": "As_Ga", "series": ["Atoms on a site of Ga, in monolayer GaSe, with what is put in changing", "Monolayers with As on the site of a cation, with the host changing"], "method": "Plane-wave PAW DFT in our DFT code, on a free-standing monolayer that repeats only in its plane, with no symmetry and no vibrations. r²SCAN+rVV10 made 89 rough relaxations in a cell of 48 sites at one k-point, from different sites, remade bonds, random moves and net spins, and from the lowest neutral shapes among 120 relaxations in the learned potential PET-MAD and in another. r²SCAN+rVV10 relaxed the lowest few at each charge in the main cell of 144 sites at Γ, and HSE06, which has no dispersion here, relaxed the lowest few of those, and each charge's shape at the next. r²SCAN+rVV10 also tried HSE06's lowest. rev-vdW-DF2 relaxed only r²SCAN+rVV10's lowest, or failing that HSE06's. Each of these three functionals has its own lattice, which is held. Forces were brought under 0.025 eV/Å. The charges from −2 to +2 were tried. The screened hybrid is a single point on HSE06's structure. It is r²SCAN with a share of exact exchange that follows the sheet's calculated screening, from 13% at short range to 100% at long range. Spin–orbit coupling is only in the values that name it, which are single points with any moment along the normal. Each listed charge's lowest state in the main cell was tested by our DFT code's search for lower electronic states. A charged cell is corrected to a lone defect by our own form of the dielectric-slab correction (after Komsa and others, Phys. Rev. X 4, 031044), with r²SCAN+rVV10's static polarisabilities and the far atoms' potentials.", "lab_check_and_known_error": "This kind missed its lab check for levels, sites and ionisation energies, and passed it for the type of doping. The levels were measured by tunnelling in Mo and W dichalcogenides on substrates, while these sheets are free, and are themselves uncertain by 0.1 to 0.35 eV. With spin–orbit shifts added, HSE06's one-electron levels missed 21 measured depths by 0.30 eV on average (14% of the gap, against a mark of 10%), mostly by being shallower, and ordered 87% of clearly different pairs rightly. Its charge transition levels missed 12 by 0.29 eV (15%), the screened hybrid's by 0.27 (14%), and both ordered only 55% rightly. HSE06 had the measured type of doping in 24 of 26 cases, and the site, shape or spin in 10 of 14, some of them measured on thicker crystals, and two hosts' ionisation energies missed by 3% on average. Before doubtful measurements were set aside those were 25 of 29, 10 of 15 and, for three hosts, 6%. No formation energy was checked against a measurement. In r²SCAN+rVV10, and mostly in Mo and W dichalcogenides, a cell about twice as large moved formation energies and levels by 0.02 eV on average (under 1% of the mean energy or gap), though a shallow carrier's can move by 0.2. In that functional VASP repeated 49 formation energies to 0.02 eV on average (0.7% of their mean size), and 99 levels to under 0.01 eV (0.3% of the gap). In 59 cases from across this kind, a search with three times the starts found an HSE06 state that was over 0.1 eV lower (4% of a typical gap) at 10 of 195 charges, by up to 0.85 eV, though at none in a Mo or W dichalcogenide.", "definitions": "A defect counts as named while its guests stay near their sites and no other atom leaves its own by most of a bond. Other defects of the same atoms, such as swaps, weren't searched in full. Charge transition levels are thermodynamic, between the lowest shapes and spins found at each charge, and include the weakly screened energy of charging a sheet in vacuum. Of the band gaps, only the screened hybrid's and G₀W₀'s have that energy too, so a level just beyond another method's edge (a negative depth) can be inside a free sheet's gap. The screened hybrid's depths can be a few tenths of an eV too large, as its gap is mostly wider than G₀W₀'s and lacks spin–orbit coupling. A substrate or a dielectric would narrow the gap, and make donors and acceptors shallower. A carrier spreads over the cell if its mean weight on the outer half of the atoms is over 60% of that on all. A charge that is only such a carrier isn't counted, and a method that doesn't hold a charge has no value for its levels. A defect that is positive at mid-gap acts as a donor, and one that is negative as an acceptor, while a neutral one may still be a deep trap. There two charges are given where a level lies within 0.1 eV, and a neutral defect's spread carrier counts as given up. The screening length is 2π times the in-plane polarisability. One-electron levels are Kohn–Sham eigenvalues above that method's valence band, aligned by the far atoms with no charge correction. They're among the ten bands on either side of the last filled one, less those that spread over the cell. Without spin or spin–orbit coupling each holds two electrons. HSE06's solid reservoirs have r²SCAN+rVV10's cells, which are scaled to its own minimum unless they hold layers, chains or molecules. In a limit that is rich in one of the host's elements, the monolayer sets the other's, and no further compound is considered. A method in which the monolayer is unstable against its elements has no such limits. Heights count from the bent sheet, and nearest atoms are in Å from the defect's middle, with z along the normal. Moments are Hirshfeld's. A small v is a vacancy.", "notes": ["As_Ga(-2) fits the model of its charge poorly, so its correction is less sure.", "In HSE06 the charge +2 is stable over less than 0.15 eV, which is within the method's error.", "In HSE06 the charge -2 is stable over less than 0.15 eV, which is within the method's error."], "host_values": {"lattice_constants_Å": {"HSE06": [3.776], "r²SCAN+rVV10": [3.751], "rev-vdW-DF2": [3.793]}, "bonds_in_HSE06_Å": {"Ga–Ga": [2.46], "Ga–Se": [2.47]}, "band_gap_eV": {"HSE06": 2.85, "screened hybrid": 3.74, "r²SCAN+rVV10": 2.59, "rev-vdW-DF2": 1.86, "r²SCAN+rVV10 with spin–orbit coupling": 2.57, "G₀W₀ from r²SCAN, on HSE06's structure": 3.68}, "valence_band_from_the_vacuum_eV": {"HSE06": -6.31, "screened hybrid": -6.79, "r²SCAN+rVV10": -6.08, "rev-vdW-DF2": -6.02, "r²SCAN+rVV10 with spin–orbit coupling": -6.06}, "static_screening_length_in_r²SCAN+rVV10_Å": 37.5, "carriers_trapped_by_the_perfect_sheet": {"about": "In the same cells and methods, the sheet with no defect was searched for a pair of holes or of electrons that traps itself, from joined atoms and broken bonds, and in HSE06 for a single carrier, from a few distortions. A positive depth means that they are lower trapped than in the band, and a negative one that the state is metastable. No barrier to trapping was calculated, and none of this was checked against a measurement.", "states": [{"carriers": "two electrons", "structure_in_HSE06": "One Ga lies 0.44 Å inwards and 0.91 Å sideways from a site of Ga, with 2 Ga at 2.42 and 2.65 Å and 2 Se at 2.49 Å. From it, that site's other neighbours are 1 Se at 3.48 Å. One Ga lies 0.45 Å inwards and 0.92 Å sideways from a site of Ga, with 2 Ga at 2.42 and 2.65 Å and 2 Se at 2.48 and 2.50 Å. From it, that site's other neighbours are 1 Se at 3.50 Å. Those two sites are 4.51 Å apart.", "transition": "(0/-2)", "below_the_conduction_band_eV": {"HSE06": -0.55, "screened hybrid": -0.11, "r²SCAN+rVV10": -0.57}}, {"carriers": "a hole", "structure_in_HSE06": "No bond is made or broken. The largest moment is 0.08 μB, on Se.", "transition": "(+1/0)", "above_the_valence_band_eV": {"HSE06": -0.27, "screened hybrid": 0.17}}, {"carriers": "two holes", "structure_in_HSE06": "Of the host's atoms, these have drawn apart: Ga–Ga from 2.46 to 4.26 Å.", "transition": "(+2/0)", "above_the_valence_band_eV": {"HSE06": -0.57, "screened hybrid": -0.21, "r²SCAN+rVV10": -0.91}}]}, "formation_energy_eV_per_formula_unit": {"HSE06": -1.42, "r²SCAN+rVV10": -1.26, "rev-vdW-DF2": -1.06}}, "formation_energy_when_neutral_eV": {"from solid As (R-3m) and solid Ga (Cmce)": {"HSE06": 2.41, "r²SCAN+rVV10": 2.46, "rev-vdW-DF2": 2.2}, "on the two limits": "They are lower bounds, since a guest's own compounds with the host's elements may form first, which can raise them by several eV.", "Ga-rich, with As from solid As (R-3m)": {"HSE06": 2.41, "r²SCAN+rVV10": 2.46, "rev-vdW-DF2": 2.2}, "Se-rich, with As from solid As (R-3m)": {"HSE06": 1.0, "r²SCAN+rVV10": 1.2, "rev-vdW-DF2": 1.15}}, "charge_with_the_Fermi_level_at_mid_gap": {"HSE06": "0", "screened hybrid": "0", "r²SCAN+rVV10": "0", "rev-vdW-DF2": "0"}, "charges_stable_within_the_gap": {"HSE06": [2, 1, 0, -1, -2], "screened hybrid": [2, 1, 0, -1, -2]}, "charge_transition_levels": [{"transition": "(+2/+1)", "from_the_vacuum_eV": {"HSE06": -6.19, "screened hybrid": -6.34, "r²SCAN+rVV10": -6.27, "rev-vdW-DF2": -6.36, "r²SCAN+rVV10 with spin–orbit coupling": -6.27}, "above_the_valence_band_eV": {"HSE06": 0.12, "screened hybrid": 0.46, "r²SCAN+rVV10": -0.19, "rev-vdW-DF2": -0.34, "r²SCAN+rVV10 with spin–orbit coupling": -0.21}, "below_the_conduction_band_eV": {"HSE06": 2.73, "screened hybrid": 3.28, "r²SCAN+rVV10": 2.78, "rev-vdW-DF2": 2.2, "r²SCAN+rVV10 with spin–orbit coupling": 2.78}}, {"transition": "(+1/0)", "from_the_vacuum_eV": {"HSE06": -5.66, "screened hybrid": -5.71, "r²SCAN+rVV10": -5.62, "rev-vdW-DF2": -5.63, "r²SCAN+rVV10 with spin–orbit coupling": -5.61}, "above_the_valence_band_eV": {"HSE06": 0.65, "screened hybrid": 1.08, "r²SCAN+rVV10": 0.47, "rev-vdW-DF2": 0.39, "r²SCAN+rVV10 with spin–orbit coupling": 0.44}, "below_the_conduction_band_eV": {"HSE06": 2.2, "screened hybrid": 2.65, "r²SCAN+rVV10": 2.12, "rev-vdW-DF2": 1.47, "r²SCAN+rVV10 with spin–orbit coupling": 2.12}}, {"transition": "(0/-1)", "from_the_vacuum_eV": {"HSE06": -3.95, "screened hybrid": -4.04, "r²SCAN+rVV10": -4.03, "rev-vdW-DF2": -4.15, "r²SCAN+rVV10 with spin–orbit coupling": -4.03}, "above_the_valence_band_eV": {"HSE06": 2.36, "screened hybrid": 2.75, "r²SCAN+rVV10": 2.05, "rev-vdW-DF2": 1.86, "r²SCAN+rVV10 with spin–orbit coupling": 2.03}, "below_the_conduction_band_eV": {"HSE06": 0.49, "screened hybrid": 0.99, "r²SCAN+rVV10": 0.54, "rev-vdW-DF2": 0.0, "r²SCAN+rVV10 with spin–orbit coupling": 0.54}}, {"transition": "(-1/-2)", "from_the_vacuum_eV": {"HSE06": -3.54, "screened hybrid": -3.56, "r²SCAN+rVV10": -3.48, "rev-vdW-DF2": -3.63, "r²SCAN+rVV10 with spin–orbit coupling": -3.49}, "above_the_valence_band_eV": {"HSE06": 2.77, "screened hybrid": 3.23, "r²SCAN+rVV10": 2.6, "rev-vdW-DF2": 2.39, "r²SCAN+rVV10 with spin–orbit coupling": 2.57}, "below_the_conduction_band_eV": {"HSE06": 0.07, "screened hybrid": 0.51, "r²SCAN+rVV10": -0.01, "rev-vdW-DF2": -0.53, "r²SCAN+rVV10 with spin–orbit coupling": 0.0}}], "agreement_of_the_methods": "HSE06, r²SCAN+rVV10 and rev-vdW-DF2 agree on the sign of the formation energy from the elements, and span 0.26 eV, or 11% of the largest. HSE06, screened hybrid, r²SCAN+rVV10 and rev-vdW-DF2 agree on its charge at mid-gap. From the vacuum, the 4 functionals' (+2/+1) levels span 0.17 eV, or 6% of HSE06's gap. From the vacuum, the 4 functionals' (+1/0) levels span 0.09 eV, or 3% of HSE06's gap. From the vacuum, the 4 functionals' (0/-1) levels span 0.20 eV, or 7% of HSE06's gap. From the vacuum, the 4 functionals' (-1/-2) levels span 0.15 eV, or 5% of HSE06's gap.", "states": [{"charge": 2, "method": "HSE06", "net_spin_μB": 0, "structure": "One As lies 0.06 Å inwards from a site of Ga, with 3 Se at 2.39 Å and 1 Ga at 2.72 Å.", "Bader_charges_e": ["As +0.39"], "one_electron_levels_in_the_gap_eV": {"HSE06": ["1.61: empty, 60% on Se, 24% on Ga, 16% on As", "2.35 (×2): empty, 44% on Se, 28% on As, 28% on Ga", "2.73: empty, 53% on Ga, 43% on Se"], "r²SCAN+rVV10 with spin–orbit coupling": ["1.08 (×2): empty", "1.78 (×2): empty", "1.82 (×2): empty", "2.32 (×2): empty", "2.47 (×4): empty", "2.54 (×2): empty"]}, "charge_correction_eV": 2.92, "nearest_atoms": ["As 0.00 0.00 1.08", "Se 0.00 2.10 2.23", "Se 1.82 -1.05 2.23", "Se -1.82 -1.05 2.23", "Ga 0.00 0.00 -1.64"]}, {"charge": 1, "method": "HSE06", "net_spin_μB": 1, "structure": "One As lies on a site of Ga, with 3 Se at 2.41 (×2) and 2.76 Å and 1 Ga at 2.58 Å.", "largest_moments_μB": ["Se 0.41", "As 0.20", "Ga 0.09"], "Bader_charges_e": ["As +0.26"], "one_electron_levels_in_the_gap_eV": {"HSE06": ["0.44: up, filled, 59% on Se, 23% on As, 18% on Ga", "2.39: up, empty, 48% on Se, 26% on As, 26% on Ga", "2.53: up, empty, 42% on Se, 30% on Ga, 27% on As", "1.53: down, empty, 62% on Se, 21% on Ga, 17% on As", "2.53: down, empty, 46% on Se, 29% on Ga, 25% on As", "2.61: down, empty, 42% on Se, 34% on Ga, 25% on As"], "r²SCAN+rVV10 with spin–orbit coupling": ["0.41: filled", "1.10: empty", "1.87: empty", "2.00 (×2): empty", "2.09: empty", "2.50: empty"]}, "charge_correction_eV": 0.73, "nearest_atoms": ["As 0.00 0.00 1.17", "Se 1.83 -1.16 2.23", "Se -1.83 -1.16 2.24", "Ga 0.00 -0.15 -1.41", "Se 0.00 2.38 2.58", "Ga -1.89 3.31 1.32", "Ga 1.90 3.31 1.32", "Ga -3.82 0.03 1.19", "Ga 3.82 0.03 1.18"], "next_states_found": [{"higher_by_eV": {"HSE06": 0.05}, "net_spin_μB": 1, "structure": "One As lies 0.11 Å outwards from a site of Ga, with 3 Se at 2.48 and 2.50 (×2) Å and 1 Ga at 2.65 Å."}]}, {"charge": 0, "method": "HSE06", "net_spin_μB": 0, "structure": "One As lies 0.59 Å inwards and 1.20 Å sideways from a site of Ga, with 2 Se at 2.41 Å and 1 Ga at 2.44 Å. From it, that site's other neighbours are 1 Se at 3.81 Å.", "Bader_charges_e": ["As +0.08"], "one_electron_levels_in_the_gap_eV": {"HSE06": ["0.24: filled, 67% on Se, 23% on Ga, 10% on As", "2.66: empty, 53% on Se, 31% on Ga, 16% on As"], "r²SCAN+rVV10 with spin–orbit coupling": ["0.29 (×2): filled", "2.20 (×2): empty"]}, "nearest_atoms": ["As 0.52 0.30 0.61", "Se -0.49 1.81 2.19", "Se 1.32 -1.33 2.19", "Ga -0.60 -0.35 -1.46", "Se -2.40 -1.39 2.38", "Ga 1.45 3.09 1.25", "Ga 3.40 -0.30 1.26", "Ga 3.31 -0.28 -1.20", "Ga 1.41 3.00 -1.20", "Se -0.51 1.92 -2.39", "Se 1.41 -1.40 -2.39", "Se 3.29 1.90 2.39", "Ga -2.45 -3.49 1.30", "Ga -4.24 -0.38 1.30", "Ga -2.48 2.95 1.15", "Ga 1.32 -3.62 1.15"], "next_states_found": [{"higher_by_eV": {"HSE06": 0.04}, "net_spin_μB": 0, "structure": "One As lies 0.16 Å inwards and 0.07 Å sideways from a site of Ga, with 2 Se at 2.42 Å and 1 Ga at 2.49 Å. From it, that site's other neighbours are 1 Se at 3.22 Å. The sheet bends by 0.2 Å across the cell."}]}, {"charge": -1, "method": "HSE06", "net_spin_μB": 1, "structure": "One As lies 0.33 Å inwards and 0.45 Å sideways from a site of Ga, with 1 Ga at 2.42 Å and 1 Se at 2.42 Å. From it, that site's other neighbours are 2 Se at 3.00 and 3.20 Å. The sheet bends by 0.2 Å across the cell.", "largest_moments_μB": ["As 0.46", "Se 0.25"], "Bader_charges_e": ["As -0.00"], "one_electron_levels_in_the_gap_eV": {"HSE06": ["0.08 (×2): up, filled, 64% on Se, 36% on Ga", "0.69: up, filled, 68% on Se, 17% on Ga, 15% on As", "1.12: up, filled, 45% on Se, 39% on As, 17% on Ga", "0.10 (×2): down, filled, 64% on Se, 36% on Ga", "0.76: down, filled, 66% on Se, 18% on Ga, 17% on As", "2.40: down, empty, 39% on Se, 36% on As, 25% on Ga"], "r²SCAN+rVV10 with spin–orbit coupling": ["0.08 (×4): filled", "0.74: filled", "0.79: filled", "1.13: filled", "2.00: empty"]}, "charge_correction_eV": 0.73, "nearest_atoms": ["As 0.00 0.00 0.95", "Se 1.99 -0.58 2.19", "Ga 0.33 0.44 -1.41", "Se 0.15 2.60 2.42", "Se -2.23 -0.89 3.06", "Ga -1.85 -2.67 1.50", "Ga 1.99 -2.82 1.17", "Ga -3.61 0.32 1.54", "Ga -1.71 3.65 1.32", "Ga 1.93 3.68 1.22", "Se -1.76 -0.63 -2.28", "Ga -1.77 -2.73 -0.98", "Ga 3.91 0.48 1.07"], "next_states_found": [{"higher_by_eV": {"HSE06": 0.04}, "net_spin_μB": 1, "structure": "One As lies 0.54 Å inwards and 1.02 Å sideways from a site of Ga, with 1 Ga at 2.41 Å and 1 Se at 2.42 Å. From it, that site's other neighbours are 2 Se at 2.90 and 3.66 Å. The sheet bends by 0.1 Å across the cell."}]}, {"charge": -2, "method": "HSE06", "net_spin_μB": 0, "structure": "One As lies 0.35 Å inwards and 0.50 Å sideways from a site of Ga, with 2 Ga at 2.40 and 2.58 Å and 1 Se at 2.42 Å. From it, that site's other neighbours are 2 Se at 3.29 and 3.49 Å. Of the host's atoms, these have drawn apart: Ga–Se from 2.47 to 3.15 Å. The sheet bends by 0.2 Å across the cell.", "Bader_charges_e": ["As -0.24"], "one_electron_levels_in_the_gap_eV": {"HSE06": ["0.12: filled, 62% on Se, 33% on Ga", "0.16: filled, 64% on Se, 36% on Ga", "0.37: filled, 77% on Se, 19% on Ga", "0.85: filled, 73% on Se, 17% on Ga, 10% on As", "1.02: filled, 47% on Se, 30% on As, 23% on Ga"], "r²SCAN+rVV10 with spin–orbit coupling": ["0.12 (×2): filled", "0.16 (×2): filled", "0.43 (×2): filled", "0.92 (×2): filled", "1.07 (×2): filled"]}, "charge_correction_eV": 2.93, "nearest_atoms": ["As 0.00 0.00 0.88", "Se 1.47 -1.45 2.15", "Ga -0.09 -0.43 -1.47", "Ga 1.24 2.23 1.27", "Se -2.39 -1.65 2.82", "Se -0.32 2.41 3.10", "Ga 3.46 -0.43 1.12", "Ga -2.06 2.89 1.57", "Ga -3.95 -0.47 1.48", "Ga -2.26 -3.52 1.37", "Ga 1.51 -3.65 1.07", "Se -0.36 1.84 -2.41", "Ga 1.48 2.89 -1.09"]}], "lowest_neutral_shapes_of_the_search": [{"method": "r²SCAN+rVV10, roughly, in the small cell", "above_the_lowest_eV": 0.0, "net_spin_μB": 0, "structure": "One As lies 0.58 Å inwards and 1.18 Å sideways from a site of Ga, with 2 Se at 2.42 Å and 1 Ga at 2.43 Å. From it, that site's other neighbours are 1 Se at 3.77 Å."}, {"method": "r²SCAN+rVV10, roughly, in the small cell", "above_the_lowest_eV": 0.04, "net_spin_μB": 0, "structure": "One As lies 0.20 Å inwards and 0.12 Å sideways from a site of Ga, with 2 Se at 2.43 Å and 1 Ga at 2.47 Å. From it, that site's other neighbours are 1 Se at 3.18 Å. The sheet bends by 0.2 Å across the cell."}, {"method": "r²SCAN+rVV10, roughly, in the small cell", "above_the_lowest_eV": 0.29, "net_spin_μB": 0, "structure": "One As lies 0.34 Å outwards from a site of Ga, with 3 Se at 2.54, 2.59 and 2.66 Å and 1 Ga at 2.62 Å."}, {"method": "r²SCAN+rVV10, roughly, in the small cell", "above_the_lowest_eV": 0.49, "net_spin_μB": 0, "structure": "One Ga lies 1.21 Å inwards and 1.13 Å sideways from a site of Ga, with 1 As at 2.33 Å and 2 Se at 2.36 Å. From it, that site's other neighbours are 2 Se at 3.53 Å. One As lies 1.20 Å inwards and 1.19 Å sideways from a site of Ga, with 1 Ga at 2.33 Å and 4 Se at 2.74 (×2) and 2.76 (×2) Å. From it, that site's other neighbours are 1 Se at 3.99 Å. Those two sites are 2.44 Å apart, one above the other."}], "run_times": ["r²SCAN+rVV10 single point in our DFT code (48 atoms): 17 s on 4 vCPUs (AMD EPYC).", "r²SCAN+rVV10 rough relaxations of the search, up to eight in turn, in our DFT code, 17 runs (48 atoms): 43 to 969 s each on 4 vCPUs (AMD EPYC 9755).", "relaxations with a learned potential, and not DFT (48 atoms): 3 s on one shared H100.", "relaxations with the learned potential PET-MAD, and not DFT (48 atoms): 76 s on 16 vCPUs (AMD EPYC).", "r²SCAN+rVV10 single point in our DFT code, 7 runs (144 atoms): 64 to 262 s each on 16 vCPUs (AMD EPYC, AMD EPYC 9755, Intel Xeon 6975P-C, Intel Xeon Platinum 8124M).", "r²SCAN+rVV10 relaxation in our DFT code, 12 runs (144 atoms): 162 to 698 s each on 16 vCPUs (AMD EPYC 9755, Intel Xeon 6975P-C).", "HSE06 single point in our DFT code (144 atoms): 14 s on one H200.", "HSE06 relaxation in our DFT code, 16 runs (144 atoms): 15 to 41 s each on one H100.", "HSE06 search for a lower electronic state in our DFT code, 7 runs (144 atoms): 49 to 63 s each on one H100.", "r²SCAN+rVV10 search for a lower electronic state in our DFT code, 7 runs (144 atoms): 333 to 605 s each on 16 vCPUs (AMD EPYC 9755, Intel Xeon 6975P-C).", "screened hybrid single point in our DFT code (144 atoms): 48 s on one H200.", "screened hybrid single point with a search for a lower electronic state in our DFT code, 5 runs (144 atoms): 69 to 171 s each on one H100.", "rev-vdW-DF2 single point in our DFT code (144 atoms): 47 s on 16 vCPUs (AMD EPYC).", "rev-vdW-DF2 relaxation with a search for a lower electronic state in our DFT code, 5 runs (144 atoms): 217 to 776 s each on 16 vCPUs (AMD EPYC 9755, Intel Xeon 6975P-C, Intel Xeon Platinum 8375C).", "r²SCAN+rVV10 spin–orbit single point in our DFT code (144 atoms): 16 s on one H200.", "r²SCAN+rVV10 spin–orbit single point with a search for a lower electronic state in our DFT code, 5 runs (144 atoms): 16 to 57 s each on one H100."]}